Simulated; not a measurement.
{"property": "formation energy and charge levels of a defect in a 2D semiconductor or insulator", "host": "monolayer MoSSe (Janus 2H)", "formula": "MoSSe", "defect": "an adatom of Au on the S face", "symbol": "Au_ad", "series": ["Adatoms on the S face, in monolayer MoSSe, with what is put in changing", "Monolayers with Au as an adatom, with the host changing"], "method": "Plane-wave PAW DFT in our DFT code, on a free-standing monolayer that repeats only in its plane, with no symmetry and no vibrations. r²SCAN+rVV10 made 88 rough relaxations in a cell of 48 sites at one k-point, from different sites, remade bonds, random moves and net spins, and from the lowest neutral shapes among 120 relaxations in the learned potential PET-MAD and in another. r²SCAN+rVV10 relaxed the lowest few at each charge in the main cell of 108 sites at Γ, and HSE06, which has no dispersion here, relaxed the lowest few of those, and each charge's shape at the next. r²SCAN+rVV10 also tried HSE06's lowest. rev-vdW-DF2 relaxed only r²SCAN+rVV10's lowest, or failing that HSE06's. Each of these three functionals has its own lattice, which is held. Forces were brought under 0.025 eV/Å. The charges from −2 to +2 were tried. The screened hybrid is a single point on HSE06's structure. It is r²SCAN with a share of exact exchange that follows the sheet's calculated screening, from 6% at short range to 100% at long range. Spin–orbit coupling is only in the values that name it, which are single points with any moment along the normal. Each listed charge's lowest state in the main cell was tested by our DFT code's search for lower electronic states. A charged cell is corrected to a lone defect by our own form of the dielectric-slab correction (after Komsa and others, Phys. Rev. X 4, 031044), with r²SCAN+rVV10's static polarisabilities and the far atoms' potentials. The large cell has 243 sites.", "lab_check_and_known_error": "This kind missed its lab check for levels, sites and ionisation energies, and passed it for the type of doping. The levels were measured by tunnelling in Mo and W dichalcogenides on substrates, while these sheets are free, and are themselves uncertain by 0.1 to 0.35 eV. With spin–orbit shifts added, HSE06's one-electron levels missed 21 measured depths by 0.30 eV on average (14% of the gap, against a mark of 10%), mostly by being shallower, and ordered 87% of clearly different pairs rightly. Its charge transition levels missed 12 by 0.29 eV (15%), the screened hybrid's by 0.27 (14%), and both ordered only 55% rightly. HSE06 had the measured type of doping in 24 of 26 cases, and the site, shape or spin in 10 of 14, some of them measured on thicker crystals, and two hosts' ionisation energies missed by 3% on average. Before doubtful measurements were set aside those were 25 of 29, 10 of 15 and, for three hosts, 6%. No formation energy was checked against a measurement. In r²SCAN+rVV10, and mostly in Mo and W dichalcogenides, a cell about twice as large moved formation energies and levels by 0.02 eV on average (under 1% of the mean energy or gap), though a shallow carrier's can move by 0.2. In that functional VASP repeated 49 formation energies to 0.02 eV on average (0.7% of their mean size), and 99 levels to under 0.01 eV (0.3% of the gap). In 59 cases from across this kind, a search with three times the starts found an HSE06 state that was over 0.1 eV lower (4% of a typical gap) at 10 of 195 charges, by up to 0.85 eV, though at none in a Mo or W dichalcogenide.", "definitions": "A defect counts as named while its guests stay near their sites and no other atom leaves its own by most of a bond. Other defects of the same atoms, such as swaps, weren't searched in full. Charge transition levels are thermodynamic, between the lowest shapes and spins found at each charge, and include the weakly screened energy of charging a sheet in vacuum. Of the band gaps, only the screened hybrid's and G₀W₀'s have that energy too, so a level just beyond another method's edge (a negative depth) can be inside a free sheet's gap. The screened hybrid's depths can be a few tenths of an eV too large, as its gap is mostly wider than G₀W₀'s and lacks spin–orbit coupling. A substrate or a dielectric would narrow the gap, and make donors and acceptors shallower. A carrier spreads over the cell if its mean weight on the outer half of the atoms is over 60% of that on all. A charge that is only such a carrier isn't counted, and a method that doesn't hold a charge has no value for its levels. A defect that is positive at mid-gap acts as a donor, and one that is negative as an acceptor, while a neutral one may still be a deep trap. There two charges are given where a level lies within 0.1 eV, and a neutral defect's spread carrier counts as given up. The screening length is 2π times the in-plane polarisability. One-electron levels are Kohn–Sham eigenvalues above that method's valence band, aligned by the far atoms with no charge correction. They're among the ten bands on either side of the last filled one, less those that spread over the cell. Without spin or spin–orbit coupling each holds two electrons. HSE06's solid reservoirs have r²SCAN+rVV10's cells, which are scaled to its own minimum unless they hold layers, chains or molecules. In a limit that is rich in one of the host's elements, the monolayer sets the other's, and no further compound is considered. A method in which the monolayer is unstable against its elements has no such limits. Heights count from the bent sheet, and nearest atoms are in Å from the defect's middle, with z along the normal. Moments are Hirshfeld's. A small v is a vacancy.", "notes": ["At the charge +2, r²SCAN+rVV10 didn't hold a further hole at the defect.", "At the charge -2, r²SCAN+rVV10 didn't hold a further electron at the defect."], "host_values": {"vacuum": "Energies count from the mean of the two faces' vacuum levels. In HSE06 that of the S face, at positive z, lies 0.78 eV above the Se face's.", "lattice_constants_Å": {"HSE06": [3.215], "r²SCAN+rVV10": [3.237], "rev-vdW-DF2": [3.236]}, "bonds_in_HSE06_Å": {"Mo–S": [2.4], "Mo–Se": [2.5]}, "band_gap_eV": {"HSE06": 2.1, "screened hybrid": 2.59, "r²SCAN+rVV10": 1.67, "rev-vdW-DF2": 1.61, "r²SCAN+rVV10 with spin–orbit coupling": 1.6, "G₀W₀ from r²SCAN, on HSE06's structure": 2.33}, "valence_band_from_the_vacuum_eV": {"HSE06": -6.07, "screened hybrid": -6.33, "r²SCAN+rVV10": -5.88, "rev-vdW-DF2": -5.86, "r²SCAN+rVV10 with spin–orbit coupling": -5.82}, "static_screening_length_in_r²SCAN+rVV10_Å": 46.3, "formation_energy_eV_per_formula_unit": {"HSE06": -2.58, "r²SCAN+rVV10": -2.38, "rev-vdW-DF2": -2.23}}, "formation_energy_when_neutral_eV": {"from fcc Au": {"HSE06": 2.44, "r²SCAN+rVV10": 2.74, "rev-vdW-DF2": 2.42, "r²SCAN+rVV10 in the large cell": 2.74}}, "energy_released_as_the_free_neutral_atom_joins_the_sheet_eV": {"HSE06": 0.48, "r²SCAN+rVV10": 1.08, "rev-vdW-DF2": 0.95, "r²SCAN+rVV10 in the large cell": 1.08}, "charge_with_the_Fermi_level_at_mid_gap": {"HSE06": "0", "screened hybrid": "0", "r²SCAN+rVV10": "0", "rev-vdW-DF2": "0"}, "charges_stable_within_the_gap": {"HSE06": [1, 0], "screened hybrid": [1, 0, -1]}, "charge_transition_levels": [{"transition": "(+1/0)", "from_the_vacuum_eV": {"HSE06": -5.21, "screened hybrid": -5.31, "r²SCAN+rVV10": -5.33, "rev-vdW-DF2": -5.4, "r²SCAN+rVV10 with spin–orbit coupling": -5.34, "r²SCAN+rVV10 in the large cell": -5.31}, "above_the_valence_band_eV": {"HSE06": 0.86, "screened hybrid": 1.02, "r²SCAN+rVV10": 0.55, "rev-vdW-DF2": 0.46, "r²SCAN+rVV10 with spin–orbit coupling": 0.48, "r²SCAN+rVV10 in the large cell": 0.57}, "below_the_conduction_band_eV": {"HSE06": 1.25, "screened hybrid": 1.57, "r²SCAN+rVV10": 1.11, "rev-vdW-DF2": 1.16, "r²SCAN+rVV10 with spin–orbit coupling": 1.12, "r²SCAN+rVV10 in the large cell": 1.1}}, {"transition": "(0/-1)", "from_the_vacuum_eV": {"HSE06": -3.83, "screened hybrid": -3.92, "r²SCAN+rVV10": -4.05, "rev-vdW-DF2": -4.26, "r²SCAN+rVV10 with spin–orbit coupling": -4.03, "r²SCAN+rVV10 in the large cell": -4.06}, "above_the_valence_band_eV": {"HSE06": 2.24, "screened hybrid": 2.41, "r²SCAN+rVV10": 1.83, "rev-vdW-DF2": 1.6, "r²SCAN+rVV10 with spin–orbit coupling": 1.78, "r²SCAN+rVV10 in the large cell": 1.82}, "below_the_conduction_band_eV": {"HSE06": -0.14, "screened hybrid": 0.18, "r²SCAN+rVV10": -0.16, "rev-vdW-DF2": 0.01, "r²SCAN+rVV10 with spin–orbit coupling": -0.19, "r²SCAN+rVV10 in the large cell": -0.15}}], "agreement_of_the_methods": "HSE06, r²SCAN+rVV10 and rev-vdW-DF2 agree on the sign of the formation energy from the elements, and span 0.32 eV, or 12% of the largest. HSE06, screened hybrid, r²SCAN+rVV10 and rev-vdW-DF2 agree on its charge at mid-gap. From the vacuum, the 4 functionals' (+1/0) levels span 0.19 eV, or 9% of HSE06's gap. From the vacuum, the 4 functionals' (0/-1) levels span 0.43 eV, or 20% of HSE06's gap.", "states": [{"charge": 1, "method": "HSE06", "net_spin_μB": 0, "structure": "One Au lies 2.20 Å beyond the sheet's outer plane of atoms, in line with a site of S along the normal, with 1 S at 2.25 Å.", "Bader_charges_e": ["Au +0.34"], "one_electron_levels_in_the_gap_eV": {"HSE06": ["1.31: empty, 57% on Au, 21% on S, 18% on Mo, 5% on Se"], "r²SCAN+rVV10 with spin–orbit coupling": ["0.83 (×2): empty"]}, "charge_correction_eV": 0.92, "nearest_atoms": ["Au 0.00 0.00 3.81", "S -0.01 -0.01 1.56", "S 3.22 -0.01 1.61", "S 1.60 2.80 1.61", "S 1.61 -2.81 1.62", "S -1.63 2.80 1.62", "S -1.63 -2.81 1.61", "S -3.25 -0.01 1.61"], "next_states_found": [{"higher_by_eV": {"HSE06": 0.09}, "net_spin_μB": 0, "structure": "One Au lies 1.90 Å beyond the sheet's outer plane of atoms, bridging two atoms, with 2 S at 2.50 Å."}]}, {"charge": 0, "method": "HSE06", "net_spin_μB": 1, "structure": "One Au lies 2.36 Å beyond the sheet's outer plane of atoms, in line with a site of S along the normal, with 1 S at 2.37 Å.", "largest_moments_μB": ["Au 0.64", "S 0.08"], "Bader_charges_e": ["Au -0.04"], "one_electron_levels_in_the_gap_eV": {"HSE06": ["1.28: up, filled, 58% on Au, 19% on S, 18% on Mo, 5% on Se"], "r²SCAN+rVV10 with spin–orbit coupling": ["0.96: filled"]}, "nearest_atoms": ["Au 0.00 0.00 3.96", "S -0.01 -0.03 1.60", "S 1.60 2.76 1.60", "S -1.62 2.76 1.60", "S 3.21 -0.03 1.60", "S -3.23 -0.03 1.61", "S 1.60 -2.82 1.61", "S -1.62 -2.82 1.61"]}, {"charge": -1, "method": "HSE06", "net_spin_μB": 0, "structure": "One Au lies 2.13 Å beyond the sheet's outer plane of atoms, in a hollow, with 3 S at 2.79 Å.", "Bader_charges_e": ["Au -0.22"], "one_electron_levels_in_the_gap_eV": {"HSE06": ["1.64: filled, 41% on Au, 30% on Mo, 21% on S, 9% on Se"], "r²SCAN+rVV10 with spin–orbit coupling": ["0.13 (×4): filled", "1.29 (×2): filled"]}, "charge_correction_eV": 0.82, "nearest_atoms": ["Au 0.00 0.00 3.75", "S 0.00 -1.82 1.65", "S 1.58 0.92 1.65", "S -1.59 0.92 1.65", "Mo 1.59 -0.91 0.11", "Mo -1.59 -0.91 0.11", "Mo 0.00 1.85 0.11"]}], "lowest_neutral_shapes_of_the_search": [{"method": "r²SCAN+rVV10, roughly, in the small cell", "above_the_lowest_eV": 0.0, "net_spin_μB": 1, "structure": "One Au lies 2.27 Å beyond the sheet's outer plane of atoms, in line with a site of S along the normal, with 1 S at 2.30 Å."}, {"method": "r²SCAN+rVV10, roughly, in the small cell", "above_the_lowest_eV": 0.0, "net_spin_μB": 1, "structure": "One Au lies 2.25 Å beyond the sheet's outer plane of atoms, leaning from its nearest atom, with 1 S at 2.30 Å."}, {"method": "r²SCAN+rVV10, roughly, in the small cell", "above_the_lowest_eV": 0.07, "net_spin_μB": 1, "structure": "One Au lies 1.97 Å beyond the sheet's outer plane of atoms, bridging two atoms, with 2 S at 2.59 Å."}], "run_times": ["r²SCAN+rVV10 single point in our DFT code (48 atoms): 18 s on 4 vCPUs (AMD EPYC).", "r²SCAN+rVV10 rough relaxations of the search, up to eight in turn, in our DFT code, 17 runs (49 atoms): 27 to 4,654 s each on 4 vCPUs (AMD EPYC, Intel Xeon).", "relaxations with a learned potential, and not DFT (49 atoms): 3 s on one shared H100.", "relaxations with the learned potential PET-MAD, and not DFT (49 atoms): 112 s on 16 vCPUs (Intel Xeon).", "r²SCAN+rVV10 single point in our DFT code, 5 runs (108 to 109 atoms): 32 to 96 s each on 16 vCPUs (AMD EPYC, Intel Xeon).", "r²SCAN+rVV10 relaxation in our DFT code, 13 runs (109 atoms): 37 to 2,521 s each on 16 vCPUs (AMD EPYC, Intel Xeon).", "HSE06 single point in our DFT code (108 atoms): 18 s on one H200.", "HSE06 relaxation in our DFT code, 6 runs (109 atoms): 12 to 35 s each on one H200.", "HSE06 search for a lower electronic state in our DFT code, 3 runs (109 atoms): 28 to 49 s each on one H200.", "HSE06 search for a lower electronic state in our DFT code (109 atoms): 1,428 s on 32 vCPUs (Intel Xeon).", "r²SCAN+rVV10 search for a lower electronic state in our DFT code, 4 runs (109 atoms): 218 to 523 s each on 16 vCPUs (AMD EPYC, Intel Xeon).", "screened hybrid single point in our DFT code (108 atoms): 24 s on one H200.", "screened hybrid single point with a search for a lower electronic state in our DFT code, 3 runs (109 atoms): 32 to 72 s each on one H200.", "rev-vdW-DF2 single point in our DFT code (108 atoms): 30 s on 16 vCPUs (AMD EPYC).", "rev-vdW-DF2 relaxation with a search for a lower electronic state in our DFT code, 3 runs (109 atoms): 61 to 195 s each on 16 vCPUs (AMD EPYC, Intel Xeon).", "r²SCAN+rVV10 spin–orbit single point in our DFT code (108 atoms): 14 s on one H200.", "r²SCAN+rVV10 spin–orbit single point with a search for a lower electronic state in our DFT code, 3 runs (109 atoms): 17 to 25 s each on one H200.", "r²SCAN+rVV10 single point in our DFT code (243 atoms): 13 s on one H200.", "r²SCAN+rVV10 relaxation in our DFT code, 3 runs (244 atoms): 15 to 18 s each on one H200."]}